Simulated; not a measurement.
{"material": "CuGa₂ on Ge(001)", "family": "metallic compounds on silicon and germanium", "design": {"semiconductor": "Ge", "face": "(001)", "contact": "CuGa2"}, "name": "CuGa₂ on Ge(001)", "semiconductor": "Ge", "semiconductor_face": "(001)", "contact": "CuGa2", "contact_structure": "relaxed from COD 1524302", "contact_space_group": "P4/mmm", "spin": "none, so any magnetic order is left out", "terminating_element": null, "segregated_element": null, "method": "Periodic cells of alternating semiconductor and contact, each with two interfaces and its own orientation of the contact, which takes the strain. The learned potential PET-MAD chose each cell's endings and arrangement. Our DFT code then relaxed all but the semiconductor's middle in r²SCAN (PAW, 480 eV). A barrier joins r²SCAN's Fermi level to the bulk's HSE06 band edges through the electrostatic potential in that middle, with spin–orbit coupling in the valence edge. It and the interface energy are means of the cell's two interfaces. The interface energy is against the bulk semiconductor and the strained contact, whose strain energy is the learned potential's, at the chemical potentials given, which are in the middle of any range that is left free, and against the pure element for any added atoms. That with no reservoir has each cell at the potentials that favour it least, of those that the two crystals allow. A relaxation has settled once its forces are under 0.12 eV/Å and the next step promises under 0.03 eV, or once they are under 0.35 eV/Å and two steps have gained under 0.03 eV.", "check_against_measurements": {"summary": "This method failed its comparison with measurements on such contacts. Against published barriers of 12 compound contacts on Si and Ge, half of them sputtered nitrides and most with one reading, it was 0.30 eV off (root mean square). The difference between two contacts was 0.36 eV off, which is worse than the 0.26 eV of predicting none, and had the right sign in only 7 of 18 pairs that differ by 0.2 eV or more. Three of the nitrides, including the worst miss, had an amorphous layer at the interface, which the calculation lacks, but it fails without them too. SiGe and interface energies are unchecked. So these values are this method's, and aren't known to be a real contact's.", "properties": {}}, "known_limit": "In the comparison with measurements, six of the seven contacts on Ge whose electron barriers were calculated under 0.35 eV measure 0.49 to 0.60 eV. So a low calculated electron barrier on Ge, or a high one for holes, is probably not a real contact's.", "notes": ["every interface is clean and at 0 K; the search lets the outer 3 to 4 Å of each crystal mix, which for a reactive metal can take up most or all of the contact, as that may be only 11 Å thick", "the search is short and can miss the lowest arrangement, and the barriers have no image lowering or band bending", "the k-mesh is shifted to leave out the zone's centre, so states at a band's very edge aren't sampled; a negative barrier means that the Fermi level lies in the band, and its size is rough", "VASP supplied the band edges' small steps from the k-mesh to the true extrema, and the spin–orbit shift"], "caution": "Some of these results are doubtful; see the notes after them.", "electron_barrier_eV": 0.68, "hole_barrier_eV": -0.03, "hse06_band_gap_eV": 0.65, "interface_energy_J_per_m2": 0.73, "interface_energy_with_no_reservoir_J_per_m2": 0.8, "values_are": "means over the cells", "cells_without_a_result": 0, "barrier_standard_error_eV": 0.07, "barrier_standard_error_is": "from the 0.14 eV by which such a contact's cells usually scatter", "chemical_potentials_against_the_elements_eV": {"Ge": 0.0, "Cu": -0.12, "Ga": -0.06}, "cells": [{"contact_face": "(100)", "contact_strains_percent": [0.8, -1.2], "area_angstrom2": 64.4, "formula": "Cu16Ga37Ge76", "electron_barrier_eV": 0.67, "hole_barrier_eV": -0.01, "interface_energy_J_per_m2": 0.69, "rough_electron_barriers_at_the_semiconductors_upper_and_lower_faces_from_the_field_in_its_middle_eV": [0.61, 0.72], "k_mesh": [4, 4, 1], "largest_force_eV_per_angstrom": 0.032, "relaxation_settled": true, "thickest_mixed_layer_angstrom": 0.0, "contact_atoms": 53, "contact_atoms_over_3.6_angstrom_from_the_semiconductors": 43, "structure_from_the_learned_potential": {"lattice_angstrom": [[8.027, 0.0, 0.0], [0.0, 8.027, 0.0], [1.989, -0.013, 40.815]], "species": ["Ga", "Ga", "Ga", "Ga", "Ga", "Ga", "Ga", "Ga", "Cu", "Cu", "Cu", "Cu", "Ga", "Ga", "Ga", "Ga", "Ga", "Ga", "Ga", "Ga", "Ge", "Ge", "Ge", "Ge", "Ge", "Ge", "Ge", "Ge", "Ge", "Ge", "Ge", "Ge", "Ge", "Ge", "Ge", "Ge", "Ge", "Ge", "Ge", "Ge", "Ge", "Ge", "Ge", "Ge", "Ge", "Ge", "Ge", "Ge", "Ge", "Ge", "Ge", "Ge", "Ge", "Ge", "Ge", "Ge", "Ge", "Ge", "Ge", "Ge", "Ge", "Ge", "Ge", "Ge", "Ge", "Ge", "Ge", "Ge", "Ge", "Ge", "Ge", "Ge", "Ge", "Ge", "Ge", "Ge", "Ge", "Ge", "Ge", "Ge", "Ge", "Ge", "Ge", "Ge", "Ge", "Ge", "Ge", "Ge", "Ge", "Ge", "Ge", "Ge", "Ge", "Ge", "Ge", "Ge", "Ga", "Ga", "Ga", "Ga", "Ga", "Cu", "Cu", "Cu", "Cu", "Ga", "Ga", "Ga", "Ga", "Ga", "Ga", "Ga", "Ga", "Cu", "Cu", "Cu", "Cu", "Ga", "Ga", "Ga", "Ga", "Ga", "Ga", "Ga", "Ga", "Cu", "Cu", "Cu", "Cu"], "cartesian_positions_angstrom": [[1.898, 5.884, -18.168], [5.909, 1.878, -18.164], [6.155, 6.151, -18.156], [2.141, 2.145, -18.163], [3.896, 3.879, -18.037], [7.905, 7.897, -18.023], [4.16, 0.13, -18.015], [0.142, 4.15, -18.034], [6.032, 4.014, -16.673], [2.019, 8.028, -16.67], [8.039, 2.01, -16.626], [4.026, 6.015, -16.622], [1.808, 5.811, -15.48], [5.824, 1.801, -15.473], [6.234, 6.22, -15.456], [2.221, 2.211, -15.466], [8.001, 7.997, -15.085], [3.99, 3.979, -15.085], [0.047, 4.042, -15.081], [4.062, 8.054, -15.08], [0.732, 0.02, -12.733], [4.746, 4.032, -12.732], [3.296, 8.024, -12.73], [7.309, 4.011, -12.731], [8.036, 6.029, -11.435], [4.023, 2.016, -11.434], [4.023, 6.03, -11.413], [8.036, 2.017, -11.412], [2.01, 5.923, -9.974], [6.023, 1.91, -9.972], [6.034, 6.13, -9.973], [2.02, 2.116, -9.972], [6.024, 4.02, -8.62], [2.011, 8.032, -8.62], [6.024, 8.033, -8.456], [2.01, 4.02, -8.457], [7.993, 4.015, -7.112], [0.041, 0.005, -7.112], [3.98, 8.029, -7.111], [4.054, 4.018, -7.112], [4.014, 6.024, -5.684], [4.014, 2.01, -5.685], [0.001, 6.024, -5.686], [0.001, 2.01, -5.684], [6.02, 2.007, -4.257], [6.02, 6.02, -4.257], [2.007, 2.007, -4.257], [2.007, 6.02, -4.257], [6.02, 4.013, -2.838], [6.02, 8.027, -2.838], [2.007, 4.013, -2.838], [2.007, 8.027, -2.838], [0.0, 0.0, -1.419], [0.0, 4.013, -1.419], [4.013, 0.0, -1.419], [4.013, 4.013, -1.419], [0.0, 2.007, 0.0], [0.0, 6.02, 0.0], [4.013, 2.007, 0.0], [4.013, 6.02, 0.0], [2.007, 6.02, 1.419], [2.007, 2.007, 1.419], [6.02, 6.02, 1.419], [6.02, 2.007, 1.419], [2.007, 8.027, 2.838], [2.007, 4.013, 2.838], [6.02, 8.027, 2.838], [6.02, 4.013, 2.838], [4.013, 4.013, 4.257], [4.013, 0.0, 4.257], [8.027, 4.013, 4.257], [8.027, 0.0, 4.257], [4.009, 6.018, 5.685], [4.011, 2.008, 5.686], [8.025, 6.023, 5.683], [8.022, 2.003, 5.684], [6.018, 6.016, 7.105], [6.017, 1.998, 7.113], [2.001, 2.002, 7.108], [2.001, 6.022, 7.112], [6.036, 4.011, 8.531], [1.975, 4.01, 8.532], [6.001, 8.015, 8.542], [2.013, 8.027, 8.546], [4.005, 4.011, 9.905], [8.017, 8.018, 9.943], [8.017, 4.009, 10.007], [4.007, 8.016, 10.006], [4.021, 2.06, 11.378], [3.986, 5.952, 11.392], [8.005, 1.958, 11.411], [0.0, 6.054, 11.42], [2.024, 1.982, 12.809], [5.982, 6.025, 12.825], [5.991, 2.055, 12.848], [2.012, 5.954, 12.86], [5.604, 0.045, 14.118], [2.387, 7.977, 14.118], [1.506, 3.962, 14.126], [6.509, 4.031, 14.132], [8.012, 8.018, 15.177], [6.101, 6.072, 15.632], [1.915, 1.934, 15.679], [3.994, 0.003, 15.87], [0.001, 3.983, 15.92], [5.838, 3.903, 16.975], [3.929, 5.843, 16.998], [2.182, 4.114, 16.98], [4.095, 2.173, 17.014], [6.082, 0.155, 17.109], [1.919, 7.831, 17.125], [0.128, 6.114, 17.155], [7.871, 1.876, 17.175], [6.001, 6.011, 18.522], [4.009, 8.013, 18.53], [8.02, 4.004, 18.513], [2.016, 1.992, 18.519], [0.119, 6.152, 19.919], [6.147, 0.122, 19.924], [2.14, 4.136, 19.868], [4.138, 2.128, 19.908], [1.87, 7.877, 19.923], [7.895, 1.851, 19.921], [3.878, 5.871, 19.906], [5.874, 3.866, 19.868], [6.016, 5.999, 21.324], [4.01, 8.014, 21.336], [8.022, 4.003, 21.309], [2.006, 2.005, 21.322]]}, "structure_relaxed_in_r2scan": {"lattice_angstrom": [[8.027, 0.0, 0.0], [0.0, 8.027, 0.0], [1.989, -0.013, 40.808]], "species": ["Ga", "Ga", "Ga", "Ga", "Ga", "Ga", "Ga", "Ga", "Cu", "Cu", "Cu", "Cu", "Ga", "Ga", "Ga", "Ga", "Ga", "Ga", "Ga", "Ga", "Ge", "Ge", "Ge", "Ge", "Ge", "Ge", "Ge", "Ge", "Ge", "Ge", "Ge", "Ge", "Ge", "Ge", "Ge", "Ge", "Ge", "Ge", "Ge", "Ge", "Ge", "Ge", "Ge", "Ge", "Ge", "Ge", "Ge", "Ge", "Ge", "Ge", "Ge", "Ge", "Ge", "Ge", "Ge", "Ge", "Ge", "Ge", "Ge", "Ge", "Ge", "Ge", "Ge", "Ge", "Ge", "Ge", "Ge", "Ge", "Ge", "Ge", "Ge", "Ge", "Ge", "Ge", "Ge", "Ge", "Ge", "Ge", "Ge", "Ge", "Ge", "Ge", "Ge", "Ge", "Ge", "Ge", "Ge", "Ge", "Ge", "Ge", "Ge", "Ge", "Ge", "Ge", "Ge", "Ge", "Ga", "Ga", "Ga", "Ga", "Ga", "Cu", "Cu", "Cu", "Cu", "Ga", "Ga", "Ga", "Ga", "Ga", "Ga", "Ga", "Ga", "Cu", "Cu", "Cu", "Cu", "Ga", "Ga", "Ga", "Ga", "Ga", "Ga", "Ga", "Ga", "Cu", "Cu", "Cu", "Cu"], "cartesian_positions_angstrom": [[1.89, 5.891, -18.156], [5.904, 1.884, -18.155], [6.159, 6.145, -18.149], [2.144, 2.138, -18.153], [3.903, 3.88, -18.015], [7.912, 7.893, -17.968], [4.15, 0.137, -17.962], [0.132, 4.148, -18.016], [6.032, 4.012, -16.648], [2.017, 8.027, -16.632], [8.037, 2.01, -16.624], [4.021, 6.017, -16.624], [1.823, 5.79, -15.461], [5.846, 1.794, -15.445], [6.21, 6.228, -15.438], [2.205, 2.236, -15.454], [7.986, 8.002, -15.074], [3.988, 3.989, -15.084], [0.044, 4.035, -15.081], [4.073, 8.048, -15.072], [0.731, 0.02, -12.728], [4.749, 4.033, -12.73], [3.293, 8.014, -12.727], [7.302, 4.001, -12.729], [8.031, 6.024, -11.445], [4.018, 2.01, -11.446], [4.017, 6.023, -11.412], [8.032, 2.01, -11.411], [2.001, 5.922, -9.982], [6.015, 1.91, -9.983], [6.032, 6.123, -9.983], [2.02, 2.111, -9.982], [6.022, 4.016, -8.636], [2.009, 8.029, -8.636], [6.022, 8.03, -8.464], [2.009, 4.016, -8.462], [7.988, 4.013, -7.122], [0.042, 0.004, -7.122], [3.975, 8.026, -7.122], [4.056, 4.018, -7.121], [4.014, 6.022, -5.689], [4.014, 2.009, -5.692], [0.001, 6.022, -5.692], [0.001, 2.008, -5.689], [6.02, 2.007, -4.257], [6.02, 6.02, -4.257], [2.007, 2.007, -4.257], [2.007, 6.02, -4.257], [6.02, 4.013, -2.838], [6.02, 8.027, -2.838], [2.007, 4.013, -2.838], [2.007, 8.027, -2.838], [0.0, 0.0, -1.419], [0.0, 4.013, -1.419], [4.013, 0.0, -1.419], [4.013, 4.013, -1.419], [0.0, 2.007, 0.0], [0.0, 6.02, 0.0], [4.013, 2.007, 0.0], [4.013, 6.02, 0.0], [2.007, 6.02, 1.419], [2.007, 2.007, 1.419], [6.02, 6.02, 1.419], [6.02, 2.007, 1.419], [2.007, 8.027, 2.838], [2.007, 4.013, 2.838], [6.02, 8.027, 2.838], [6.02, 4.013, 2.838], [4.013, 4.013, 4.257], [4.013, 0.0, 4.257], [8.027, 4.013, 4.257], [8.027, 0.0, 4.257], [4.011, 6.018, 5.688], [4.012, 2.008, 5.688], [8.025, 6.022, 5.684], [8.023, 2.003, 5.685], [6.02, 6.018, 7.113], [6.02, 2.001, 7.118], [2.001, 2.004, 7.114], [2.001, 6.02, 7.116], [6.038, 4.011, 8.541], [1.98, 4.011, 8.542], [6.004, 8.019, 8.549], [2.014, 8.027, 8.549], [4.008, 4.01, 9.923], [8.022, 8.021, 9.958], [8.021, 4.01, 10.011], [4.008, 8.021, 9.997], [4.028, 2.039, 11.385], [3.987, 5.977, 11.389], [8.02, 1.973, 11.421], [-0.005, 6.044, 11.425], [2.037, 1.994, 12.825], [5.977, 6.018, 12.83], [6.002, 2.058, 12.852], [2.011, 5.954, 12.856], [5.649, 0.043, 14.132], [2.354, 7.974, 14.13], [1.544, 3.987, 14.148], [6.474, 4.02, 14.149], [8.016, 8.02, 15.197], [6.08, 6.06, 15.626], [1.931, 1.949, 15.64], [4.001, -0.003, 15.864], [-0.003, 3.996, 15.9], [5.852, 3.903, 16.972], [3.925, 5.827, 17.002], [2.164, 4.107, 16.979], [4.09, 2.184, 17.012], [6.073, 0.168, 17.073], [1.934, 7.833, 17.077], [0.126, 6.104, 17.166], [7.882, 1.897, 17.175], [5.996, 6.04, 18.497], [4.007, 8.015, 18.537], [8.019, 4.004, 18.508], [2.019, 1.966, 18.498], [0.11, 6.16, 19.927], [6.154, 0.129, 19.955], [2.14, 4.128, 19.87], [4.144, 2.139, 19.889], [1.861, 7.874, 19.954], [7.902, 1.845, 19.927], [3.872, 5.864, 19.886], [5.872, 3.879, 19.87], [6.002, 6.009, 21.335], [4.008, 8.015, 21.316], [8.02, 4.003, 21.289], [2.013, 1.995, 21.33]]}}, {"contact_face": "(001)", "contact_strains_percent": [0.8, 0.8], "area_angstrom2": 64.4, "formula": "Cu16Ga48Ge68", "electron_barrier_eV": 0.65, "hole_barrier_eV": 0.0, "interface_energy_J_per_m2": 0.83, "k_mesh": [4, 4, 1], "largest_force_eV_per_angstrom": 0.026, "relaxation_settled": true, "thickest_mixed_layer_angstrom": 0.0, "contact_atoms": 64, "contact_atoms_over_3.6_angstrom_from_the_semiconductors": 56, "structure_from_the_learned_potential": {"lattice_angstrom": [[8.027, 0.0, 0.0], [0.0, 8.027, 0.0], [2.005, -2.031, 41.043]], "species": ["Ga", "Ga", "Ga", "Ga", "Ga", "Ga", "Ga", "Ga", "Ga", "Ga", "Ga", "Ga", "Ga", "Ga", "Ga", "Ga", "Ge", "Ge", "Ge", "Ge", "Ge", "Ge", "Ge", "Ge", "Ge", "Ge", "Ge", "Ge", "Ge", "Ge", "Ge", "Ge", "Ge", "Ge", "Ge", "Ge", "Ge", "Ge", "Ge", "Ge", "Ge", "Ge", "Ge", "Ge", "Ge", "Ge", "Ge", "Ge", "Ge", "Ge", "Ge", "Ge", "Ge", "Ge", "Ge", "Ge", "Ge", "Ge", "Ge", "Ge", "Ge", "Ge", "Ge", "Ge", "Ge", "Ge", "Ge", "Ge", "Ge", "Ge", "Ge", "Ge", "Ge", "Ge", "Ge", "Ge", "Ge", "Ge", "Ge", "Ge", "Ge", "Ge", "Ge", "Ge", "Ga", "Ga", "Ga", "Ga", "Ga", "Ga", "Ga", "Ga", "Ga", "Ga", "Ga", "Ga", "Ga", "Ga", "Ga", "Ga", "Cu", "Cu", "Cu", "Cu", "Cu", "Cu", "Cu", "Cu", "Ga", "Ga", "Ga", "Ga", "Ga", "Ga", "Ga", "Ga", "Ga", "Ga", "Ga", "Ga", "Ga", "Ga", "Ga", "Ga", "Cu", "Cu", "Cu", "Cu", "Cu", "Cu", "Cu", "Cu"], "cartesian_positions_angstrom": [[4.018, 8.042, -15.988], [8.032, 4.028, -15.986], [4.018, 4.028, -15.987], [8.032, 8.041, -15.986], [6.024, 6.02, -15.961], [2.011, 2.011, -15.961], [2.011, 6.024, -15.96], [6.024, 2.007, -15.96], [2.016, 8.023, -14.241], [6.028, 3.999, -14.241], [2.015, 4.009, -14.241], [6.027, 8.012, -14.241], [8.034, 8.038, -12.74], [4.021, 4.024, -12.739], [8.034, 4.025, -12.74], [4.021, 8.038, -12.739], [8.036, 2.017, -11.398], [4.023, 6.03, -11.397], [8.036, 6.03, -11.398], [4.023, 2.017, -11.397], [2.015, 6.028, -9.97], [6.029, 6.028, -9.97], [2.015, 2.014, -9.97], [6.029, 2.015, -9.97], [6.026, 4.021, -8.538], [2.012, 4.021, -8.538], [2.013, 8.034, -8.538], [6.026, 0.008, -8.538], [4.019, 0.004, -7.111], [4.018, 4.017, -7.111], [8.031, 4.018, -7.111], [8.032, 0.004, -7.111], [4.014, 6.023, -5.683], [4.014, 2.01, -5.683], [0.001, 6.024, -5.683], [0.001, 2.01, -5.683], [6.02, 2.007, -4.257], [6.02, 6.02, -4.257], [2.007, 2.007, -4.257], [2.007, 6.02, -4.257], [6.02, 4.013, -2.838], [6.02, 8.027, -2.838], [2.007, 4.013, -2.838], [2.007, 8.027, -2.838], [0.0, 0.0, -1.419], [0.0, 4.013, -1.419], [4.013, 0.0, -1.419], [4.013, 4.013, -1.419], [0.0, 2.007, 0.0], [0.0, 6.02, 0.0], [4.013, 2.007, 0.0], [4.013, 6.02, 0.0], [2.007, 6.02, 1.419], [2.007, 2.007, 1.419], [6.02, 6.02, 1.419], [6.02, 2.007, 1.419], [2.007, 8.027, 2.838], [2.007, 4.013, 2.838], [6.02, 8.027, 2.838], [6.02, 4.013, 2.838], [4.013, 4.013, 4.257], [4.013, 0.0, 4.257], [8.027, 4.013, 4.257], [8.027, 0.0, 4.257], [4.01, 6.02, 5.684], [4.009, 2.006, 5.683], [8.024, 6.019, 5.683], [8.024, 2.006, 5.683], [2.002, 2.003, 7.111], [6.016, 2.003, 7.11], [6.016, 6.016, 7.11], [2.002, 6.016, 7.111], [6.013, 4.009, 8.538], [6.013, 8.023, 8.538], [2.001, 4.008, 8.538], [2.001, -0.004, 8.538], [-0.008, 4.006, 9.97], [4.006, 4.005, 9.97], [4.006, 8.018, 9.971], [8.019, -0.008, 9.969], [8.018, 6.01, 11.396], [4.005, 6.01, 11.396], [4.005, 1.997, 11.397], [8.018, 1.997, 11.396], [1.998, 2.0, 12.738], [6.012, 6.013, 12.739], [1.999, 6.013, 12.739], [6.012, 2.0, 12.739], [5.983, -0.006, 14.236], [1.97, -0.006, 14.236], [5.978, 4.007, 14.236], [1.964, 4.007, 14.236], [8.008, 8.02, 15.953], [3.995, 8.02, 15.954], [8.006, 4.006, 15.954], [3.992, 4.006, 15.954], [2.003, 6.013, 15.977], [6.016, 1.999, 15.977], [6.016, 6.013, 15.978], [2.003, 1.999, 15.977], [1.995, 4.007, 17.727], [8.022, 2.001, 17.636], [1.996, 8.02, 17.727], [8.023, 6.014, 17.636], [6.008, 4.007, 17.727], [4.009, 2.0, 17.636], [6.009, 8.02, 17.728], [4.009, 6.014, 17.636], [4.001, 4.01, 19.258], [1.996, 2.003, 19.282], [4.001, 8.023, 19.258], [1.997, 6.016, 19.281], [8.014, 4.01, 19.258], [6.01, 2.003, 19.281], [8.015, 8.023, 19.258], [6.01, 6.016, 19.282], [4.015, 3.996, 21.776], [2.008, 1.991, 21.752], [4.015, 8.009, 21.776], [2.008, 6.005, 21.752], [8.029, 3.994, 21.776], [6.022, 1.992, 21.752], [8.029, 8.008, 21.776], [6.022, 6.005, 21.752], [2.007, 4.004, 23.401], [8.028, 1.989, 23.305], [2.007, 8.017, 23.401], [8.029, 6.003, 23.305], [6.02, 4.004, 23.4], [4.015, 1.991, 23.305], [6.02, 8.018, 23.4], [4.015, 6.004, 23.305]]}, "structure_relaxed_in_r2scan": {"lattice_angstrom": [[8.027, 0.0, 0.0], [0.0, 8.027, 0.0], [1.998, -2.021, 41.102]], "species": ["Ga", "Ga", "Ga", "Ga", "Ga", "Ga", "Ga", "Ga", "Ga", "Ga", "Ga", "Ga", "Ga", "Ga", "Ga", "Ga", "Ge", "Ge", "Ge", "Ge", "Ge", "Ge", "Ge", "Ge", "Ge", "Ge", "Ge", "Ge", "Ge", "Ge", "Ge", "Ge", "Ge", "Ge", "Ge", "Ge", "Ge", "Ge", "Ge", "Ge", "Ge", "Ge", "Ge", "Ge", "Ge", "Ge", "Ge", "Ge", "Ge", "Ge", "Ge", "Ge", "Ge", "Ge", "Ge", "Ge", "Ge", "Ge", "Ge", "Ge", "Ge", "Ge", "Ge", "Ge", "Ge", "Ge", "Ge", "Ge", "Ge", "Ge", "Ge", "Ge", "Ge", "Ge", "Ge", "Ge", "Ge", "Ge", "Ge", "Ge", "Ge", "Ge", "Ge", "Ge", "Ga", "Ga", "Ga", "Ga", "Ga", "Ga", "Ga", "Ga", "Ga", "Ga", "Ga", "Ga", "Ga", "Ga", "Ga", "Ga", "Cu", "Cu", "Cu", "Cu", "Cu", "Cu", "Cu", "Cu", "Ga", "Ga", "Ga", "Ga", "Ga", "Ga", "Ga", "Ga", "Ga", "Ga", "Ga", "Ga", "Ga", "Ga", "Ga", "Ga", "Cu", "Cu", "Cu", "Cu", "Cu", "Cu", "Cu", "Cu"], "cartesian_positions_angstrom": [[4.018, 8.028, -15.962], [8.031, 4.015, -15.961], [4.018, 4.015, -15.961], [8.031, 8.028, -15.96], [6.025, 6.019, -15.955], [2.012, 2.008, -15.955], [2.012, 6.021, -15.955], [6.025, 2.006, -15.955], [2.012, 8.026, -14.245], [6.024, 4.008, -14.245], [2.011, 4.013, -14.245], [6.024, 8.022, -14.245], [8.032, 8.034, -12.744], [4.018, 4.021, -12.744], [8.032, 4.021, -12.744], [4.018, 8.034, -12.744], [8.031, 2.014, -11.41], [4.018, 6.027, -11.41], [8.031, 6.027, -11.41], [4.018, 2.014, -11.41], [2.011, 6.024, -9.977], [6.024, 6.024, -9.977], [2.01, 2.011, -9.977], [6.024, 2.011, -9.977], [6.024, 4.017, -8.543], [2.01, 4.017, -8.543], [2.01, 8.031, -8.543], [6.024, 0.004, -8.543], [4.017, 0.003, -7.115], [4.017, 4.016, -7.115], [8.03, 4.016, -7.114], [8.03, 0.003, -7.115], [4.014, 6.022, -5.685], [4.014, 2.009, -5.685], [0.001, 6.023, -5.685], [0.0, 2.009, -5.685], [6.02, 2.007, -4.257], [6.02, 6.02, -4.257], [2.007, 2.007, -4.257], [2.007, 6.02, -4.257], [6.02, 4.013, -2.838], [6.02, 8.027, -2.838], [2.007, 4.013, -2.838], [2.007, 8.027, -2.838], [0.0, 0.0, -1.419], [0.0, 4.013, -1.419], [4.013, 0.0, -1.419], [4.013, 4.013, -1.419], [0.0, 2.007, 0.0], [0.0, 6.02, 0.0], [4.013, 2.007, 0.0], [4.013, 6.02, 0.0], [2.007, 6.02, 1.419], [2.007, 2.007, 1.419], [6.02, 6.02, 1.419], [6.02, 2.007, 1.419], [2.007, 8.027, 2.838], [2.007, 4.013, 2.838], [6.02, 8.027, 2.838], [6.02, 4.013, 2.838], [4.013, 4.013, 4.257], [4.013, 0.0, 4.257], [8.027, 4.013, 4.257], [8.027, 0.0, 4.257], [4.014, 6.019, 5.683], [4.014, 2.006, 5.683], [8.027, 6.019, 5.684], [8.027, 2.006, 5.684], [2.007, 2.002, 7.111], [6.02, 2.002, 7.111], [6.02, 6.016, 7.111], [2.007, 6.016, 7.11], [6.019, 4.009, 8.538], [6.019, 8.022, 8.538], [2.005, 4.009, 8.537], [2.005, -0.005, 8.538], [-0.001, 4.007, 9.97], [4.012, 4.007, 9.969], [4.012, 8.021, 9.969], [8.025, -0.006, 9.97], [8.024, 6.014, 11.4], [4.011, 6.014, 11.4], [4.011, 2.0, 11.4], [8.024, 2.0, 11.401], [2.006, 2.001, 12.731], [6.019, 6.014, 12.731], [2.006, 6.014, 12.731], [6.019, 2.001, 12.731], [6.0, -0.007, 14.224], [1.987, -0.007, 14.224], [5.998, 4.007, 14.224], [1.985, 4.007, 14.224], [8.013, 8.019, 15.929], [4.0, 8.02, 15.929], [8.012, 4.006, 15.929], [3.998, 4.006, 15.929], [1.994, 6.012, 15.934], [6.008, 1.999, 15.934], [6.008, 6.012, 15.934], [1.994, 1.999, 15.934], [1.997, 4.006, 17.7], [8.018, 1.999, 17.638], [1.998, 8.019, 17.7], [8.018, 6.012, 17.638], [6.01, 4.006, 17.7], [4.005, 1.999, 17.638], [6.011, 8.019, 17.7], [4.005, 6.012, 17.638], [4.004, 4.006, 19.264], [1.998, 2.0, 19.287], [4.004, 8.019, 19.264], [1.998, 6.013, 19.287], [8.017, 4.006, 19.264], [6.012, 2.0, 19.287], [8.017, 8.019, 19.264], [6.012, 6.013, 19.287], [4.011, 3.999, 21.802], [2.005, 1.994, 21.781], [4.011, 8.013, 21.802], [2.005, 6.007, 21.781], [8.024, 3.999, 21.802], [6.019, 1.994, 21.781], [8.024, 8.012, 21.802], [6.019, 6.007, 21.781], [2.003, 4.002, 23.432], [8.025, 1.992, 23.366], [2.003, 8.015, 23.432], [8.025, 6.006, 23.366], [6.016, 4.001, 23.432], [4.012, 1.994, 23.366], [6.017, 8.015, 23.432], [4.012, 6.007, 23.366]]}}, {"contact_face": "(001)", "contact_strains_percent": [0.8, 0.8], "area_angstrom2": 80.5, "formula": "Cu20Ga49Ge83", "electron_barrier_eV": 0.73, "hole_barrier_eV": -0.08, "interface_energy_J_per_m2": 0.79, "k_mesh": [4, 4, 1], "largest_force_eV_per_angstrom": 0.044, "relaxation_settled": true, "thickest_mixed_layer_angstrom": 0.0, "contact_atoms": 69, "contact_atoms_over_3.6_angstrom_from_the_semiconductors": 52, "structure_from_the_learned_potential": {"lattice_angstrom": [[4.013, 8.027, 0.0], [-8.027, 4.013, 0.0], [1.498, 0.962, 37.871]], "species": ["Ga", "Ga", "Ga", "Ga", "Ga", "Ga", "Ga", "Ga", "Ga", "Ga", "Ga", "Ga", "Ga", "Ga", "Ga", "Ga", "Ga", "Ga", "Ge", "Ge", "Ga", "Ge", "Ge", "Ge", "Ge", "Ge", "Ge", "Ge", "Ge", "Ge", "Ge", "Ge", "Ge", "Ge", "Ge", "Ge", "Ge", "Ge", "Ge", "Ge", "Ge", "Ge", "Ge", "Ge", "Ge", "Ge", "Ge", "Ge", "Ge", "Ge", "Ge", "Ge", "Ge", "Ge", "Ge", "Ge", "Ge", "Ge", "Ge", "Ge", "Ge", "Ge", "Ge", "Ge", "Ge", "Ge", "Ge", "Ge", "Ge", "Ge", "Ge", "Ge", "Ge", "Ge", "Ge", "Ge", "Ge", "Ge", "Ge", "Ge", "Ge", "Ge", "Ge", "Ge", "Ge", "Ge", "Ge", "Ge", "Ge", "Ge", "Ge", "Ge", "Ge", "Ge", "Ge", "Ge", "Ge", "Ge", "Ge", "Ge", "Ge", "Ge", "Ga", "Ga", "Ga", "Ga", "Ga", "Ga", "Ga", "Ga", "Ga", "Ga", "Cu", "Cu", "Cu", "Cu", "Cu", "Cu", "Cu", "Cu", "Cu", "Cu", "Ga", "Ga", "Ga", "Ga", "Ga", "Ga", "Ga", "Ga", "Ga", "Ga", "Ga", "Ga", "Ga", "Ga", "Ga", "Ga", "Ga", "Ga", "Ga", "Ga", "Cu", "Cu", "Cu", "Cu", "Cu", "Cu", "Cu", "Cu", "Cu", "Cu"], "cartesian_positions_angstrom": [[-3.805, 4.739, -16.959], [-0.302, 10.034, -16.753], [1.78, 4.021, -16.595], [-6.637, 5.17, -16.666], [-3.389, 7.598, -16.672], [-1.096, 4.387, -16.633], [-0.673, 7.262, -16.642], [2.16, 6.793, -16.556], [-1.394, 1.522, -16.607], [-2.992, 10.418, -16.54], [-4.502, 5.793, -14.773], [-3.11, 2.232, -14.575], [-6.25, 3.775, -14.447], [2.1, 7.95, -14.35], [-2.027, 7.234, -14.373], [-1.906, 4.564, -14.248], [-5.956, 7.936, -14.156], [-0.022, 8.001, -12.942], [-3.878, 8.09, -12.845], [0.028, 4.024, -12.808], [-4.156, 3.988, -12.84], [3.985, 8.016, -12.798], [-0.06, 9.978, -11.446], [-0.011, 2.016, -11.4], [0.067, 6.035, -11.418], [-3.997, 6.055, -11.412], [-3.966, 10.061, -11.348], [-2.049, 2.01, -10.005], [-1.97, 6.022, -9.994], [-6.01, 6.039, -9.972], [2.033, 6.02, -9.95], [-1.982, 10.05, -9.922], [-2.006, 4.017, -8.561], [2.012, 8.042, -8.546], [-1.999, 8.016, -8.537], [-6.01, 4.04, -8.524], [2.011, 4.018, -8.526], [-0.006, 4.013, -7.116], [-4.0, 4.023, -7.109], [4.014, 8.04, -7.109], [0.007, 8.026, -7.111], [-4.005, 8.025, -7.106], [0.002, 10.036, -5.686], [-4.01, 6.023, -5.678], [-4.012, 10.038, -5.686], [-0.0, 2.014, -5.68], [-0.0, 6.02, -5.685], [2.007, 6.02, -4.257], [-2.007, 2.007, -4.257], [-2.007, 6.02, -4.257], [-2.007, 10.033, -4.257], [-6.02, 6.02, -4.257], [2.007, 8.027, -2.838], [-2.007, 4.013, -2.838], [-2.007, 8.027, -2.838], [-6.02, 4.013, -2.838], [-6.02, 8.027, -2.838], [-4.013, 8.027, -1.419], [0.0, 0.0, -1.419], [0.0, 4.013, -1.419], [0.0, 8.027, -1.419], [-4.013, 4.013, -1.419], [-4.013, 10.033, 0.0], [0.0, 2.007, 0.0], [0.0, 6.02, 0.0], [0.0, 10.033, 0.0], [-4.013, 6.02, 0.0], [-2.007, 6.02, 1.419], [-2.007, 10.033, 1.419], [-6.02, 6.02, 1.419], [2.007, 6.02, 1.419], [-2.007, 2.007, 1.419], [-2.007, 8.027, 2.838], [-6.02, 4.013, 2.838], [-6.02, 8.027, 2.838], [2.007, 8.027, 2.838], [-2.007, 4.013, 2.838], [0.0, 4.013, 4.257], [0.0, 8.027, 4.257], [-4.013, 4.013, 4.257], [-4.013, 8.027, 4.257], [0.0, 0.0, 4.257], [-0.112, 6.018, 5.681], [0.055, 10.034, 5.667], [-4.008, 6.018, 5.726], [-4.058, 10.031, 5.666], [0.082, 2.008, 5.69], [-1.995, 10.015, 7.016], [1.895, 6.008, 7.034], [-1.917, 2.048, 7.086], [-5.974, 6.009, 7.207], [-2.058, 6.005, 7.247], [1.992, 8.024, 8.426], [-5.978, 3.907, 8.556], [1.992, 4.075, 8.558], [-2.034, 8.108, 8.593], [-2.019, 3.956, 8.683], [-4.059, 11.405, 9.749], [-4.068, 8.876, 9.851], [0.047, 8.627, 9.853], [-4.03, 3.122, 10.001], [0.049, 3.995, 10.063], [0.073, 2.526, 12.097], [0.373, 5.423, 12.111], [3.737, 7.807, 12.145], [0.751, 8.14, 12.186], [-5.084, 6.119, 12.224], [-2.426, 5.824, 12.228], [-4.73, 8.798, 12.236], [-1.98, 8.554, 12.294], [-5.478, 3.368, 12.256], [-2.757, 3.083, 12.291], [2.103, 6.549, 13.681], [-1.577, 1.319, 13.71], [-6.784, 4.979, 13.815], [1.593, 3.772, 13.816], [-3.223, 10.201, 13.829], [-1.086, 4.185, 13.861], [-0.738, 6.942, 13.902], [-0.295, 9.774, 13.895], [-3.567, 7.385, 14.021], [-3.966, 4.56, 14.009], [3.63, 7.781, 15.441], [0.899, 8.143, 15.446], [0.027, 2.534, 15.439], [0.501, 5.377, 15.473], [-4.815, 9.004, 15.488], [-5.228, 6.18, 15.463], [-1.944, 8.613, 15.464], [-5.61, 3.335, 15.447], [-2.697, 2.928, 15.452], [-2.323, 5.758, 15.476], [-4.772, 9.029, 17.989], [-5.189, 6.186, 17.95], [-5.607, 3.338, 17.918], [-1.961, 8.598, 17.952], [0.499, 5.356, 17.966], [0.118, 2.506, 17.942], [3.66, 7.745, 17.962], [-2.347, 5.772, 17.949], [-2.719, 2.94, 17.921], [0.898, 8.182, 17.943], [1.675, 3.78, 19.659], [-6.752, 4.892, 19.569], [-3.131, 10.207, 19.669], [-3.603, 7.433, 19.524], [-1.071, 4.067, 19.484], [-1.518, 1.347, 19.556], [2.045, 6.589, 19.661], [-4.013, 4.534, 19.45], [-0.349, 9.824, 19.489], [-0.699, 7.002, 19.481]]}, "structure_relaxed_in_r2scan": {"lattice_angstrom": [[4.013, 8.027, 0.0], [-8.027, 4.013, 0.0], [1.517, 0.988, 37.886]], "species": ["Ga", "Ga", "Ga", "Ga", "Ga", "Ga", "Ga", "Ga", "Ga", "Ga", "Ga", "Ga", "Ga", "Ga", "Ga", "Ga", "Ga", "Ga", "Ge", "Ge", "Ga", "Ge", "Ge", "Ge", "Ge", "Ge", "Ge", "Ge", "Ge", "Ge", "Ge", "Ge", "Ge", "Ge", "Ge", "Ge", "Ge", "Ge", "Ge", "Ge", "Ge", "Ge", "Ge", "Ge", "Ge", "Ge", "Ge", "Ge", "Ge", "Ge", "Ge", "Ge", "Ge", "Ge", "Ge", "Ge", "Ge", "Ge", "Ge", "Ge", "Ge", "Ge", "Ge", "Ge", "Ge", "Ge", "Ge", "Ge", "Ge", "Ge", "Ge", "Ge", "Ge", "Ge", "Ge", "Ge", "Ge", "Ge", "Ge", "Ge", "Ge", "Ge", "Ge", "Ge", "Ge", "Ge", "Ge", "Ge", "Ge", "Ge", "Ge", "Ge", "Ge", "Ge", "Ge", "Ge", "Ge", "Ge", "Ge", "Ge", "Ge", "Ge", "Ga", "Ga", "Ga", "Ga", "Ga", "Ga", "Ga", "Ga", "Ga", "Ga", "Cu", "Cu", "Cu", "Cu", "Cu", "Cu", "Cu", "Cu", "Cu", "Cu", "Ga", "Ga", "Ga", "Ga", "Ga", "Ga", "Ga", "Ga", "Ga", "Ga", "Ga", "Ga", "Ga", "Ga", "Ga", "Ga", "Ga", "Ga", "Ga", "Ga", "Cu", "Cu", "Cu", "Cu", "Cu", "Cu", "Cu", "Cu", "Cu", "Cu"], "cartesian_positions_angstrom": [[-3.822, 4.706, -16.981], [-0.332, 10.002, -16.776], [1.747, 4.008, -16.609], [-6.645, 5.187, -16.679], [-3.387, 7.615, -16.664], [-1.12, 4.36, -16.64], [-0.692, 7.241, -16.662], [2.155, 6.74, -16.56], [-1.423, 1.508, -16.625], [-3.013, 10.418, -16.542], [-4.424, 5.78, -14.753], [-3.156, 2.249, -14.565], [-6.272, 3.811, -14.439], [2.123, 7.962, -14.382], [-2.011, 7.242, -14.38], [-1.881, 4.568, -14.249], [-5.972, 7.897, -14.16], [-0.002, 8.018, -12.895], [-3.892, 8.063, -12.819], [0.02, 4.018, -12.774], [-4.166, 4.012, -12.775], [3.974, 8.027, -12.75], [-0.062, 9.988, -11.417], [-0.016, 2.018, -11.361], [0.078, 6.029, -11.397], [-4.002, 6.06, -11.368], [-3.981, 10.05, -11.334], [-2.052, 2.014, -9.974], [-1.965, 6.027, -9.975], [-6.018, 6.038, -9.938], [2.028, 6.019, -9.922], [-1.988, 10.046, -9.907], [-2.002, 4.022, -8.542], [2.014, 8.044, -8.529], [-2.0, 8.02, -8.524], [-6.016, 4.036, -8.511], [2.004, 4.019, -8.503], [-0.009, 4.014, -7.099], [-4.002, 4.024, -7.104], [4.014, 8.04, -7.097], [0.007, 8.026, -7.103], [-4.006, 8.02, -7.099], [0.003, 10.038, -5.684], [-4.011, 6.02, -5.673], [-4.013, 10.035, -5.684], [-0.0, 2.013, -5.674], [-0.001, 6.023, -5.678], [2.007, 6.02, -4.257], [-2.007, 2.007, -4.257], [-2.007, 6.02, -4.257], [-2.007, 10.033, -4.257], [-6.02, 6.02, -4.257], [2.007, 8.027, -2.838], [-2.007, 4.013, -2.838], [-2.007, 8.027, -2.838], [-6.02, 4.013, -2.838], [-6.02, 8.027, -2.838], [-4.013, 8.027, -1.419], [0.0, 0.0, -1.419], [0.0, 4.013, -1.419], [0.0, 8.027, -1.419], [-4.013, 4.013, -1.419], [-4.013, 10.033, 0.0], [0.0, 2.007, 0.0], [0.0, 6.02, 0.0], [0.0, 10.033, 0.0], [-4.013, 6.02, 0.0], [-2.007, 6.02, 1.419], [-2.007, 10.033, 1.419], [-6.02, 6.02, 1.419], [2.007, 6.02, 1.419], [-2.007, 2.007, 1.419], [-2.007, 8.027, 2.838], [-6.02, 4.013, 2.838], [-6.02, 8.027, 2.838], [2.007, 8.027, 2.838], [-2.007, 4.013, 2.838], [0.0, 4.013, 4.257], [0.0, 8.027, 4.257], [-4.013, 4.013, 4.257], [-4.013, 8.027, 4.257], [0.0, 0.0, 4.257], [-0.102, 6.018, 5.673], [0.051, 10.033, 5.665], [-4.003, 6.019, 5.711], [-4.054, 10.031, 5.663], [0.079, 2.009, 5.677], [-1.995, 10.014, 7.011], [1.901, 6.005, 7.021], [-1.913, 2.04, 7.065], [-5.971, 6.006, 7.181], [-2.054, 6.014, 7.231], [2.005, 8.024, 8.405], [-5.991, 3.91, 8.535], [1.992, 4.063, 8.529], [-2.02, 8.113, 8.589], [-2.009, 3.957, 8.642], [-4.057, 11.374, 9.724], [-4.07, 8.848, 9.816], [0.074, 8.656, 9.805], [-4.025, 3.15, 9.947], [0.047, 3.999, 10.048], [0.068, 2.513, 12.075], [0.379, 5.433, 12.085], [3.743, 7.803, 12.124], [0.735, 8.145, 12.152], [-5.096, 6.115, 12.183], [-2.44, 5.83, 12.27], [-4.715, 8.8, 12.218], [-1.981, 8.534, 12.323], [-5.495, 3.381, 12.248], [-2.78, 3.088, 12.286], [2.091, 6.552, 13.654], [-1.584, 1.312, 13.692], [-6.796, 4.989, 13.829], [1.587, 3.758, 13.793], [-3.225, 10.198, 13.832], [-1.078, 4.175, 13.848], [-0.716, 6.933, 13.924], [-0.298, 9.773, 13.904], [-3.586, 7.392, 14.048], [-3.986, 4.554, 14.041], [3.62, 7.781, 15.407], [0.912, 8.15, 15.426], [0.016, 2.524, 15.444], [0.511, 5.374, 15.457], [-4.827, 9.014, 15.479], [-5.25, 6.184, 15.46], [-1.937, 8.618, 15.462], [-5.625, 3.32, 15.446], [-2.684, 2.935, 15.446], [-2.323, 5.758, 15.472], [-4.766, 9.023, 17.992], [-5.197, 6.191, 17.955], [-5.623, 3.346, 17.921], [-1.973, 8.587, 17.955], [0.497, 5.353, 17.97], [0.126, 2.507, 17.95], [3.662, 7.755, 17.947], [-2.35, 5.759, 17.968], [-2.732, 2.931, 17.92], [0.924, 8.176, 17.924], [1.678, 3.794, 19.646], [-6.759, 4.894, 19.582], [-3.129, 10.198, 19.649], [-3.593, 7.438, 19.52], [-1.083, 4.051, 19.476], [-1.522, 1.337, 19.561], [2.05, 6.577, 19.658], [-4.03, 4.535, 19.429], [-0.347, 9.815, 19.47], [-0.686, 7.006, 19.472]]}}, {"contact_face": "(001)", "contact_strains_percent": [-5.0, -5.0], "area_angstrom2": 64.4, "formula": "Cu18Ga44Ge72", "electron_barrier_eV": 0.68, "hole_barrier_eV": -0.03, "interface_energy_J_per_m2": 0.63, "k_mesh": [4, 4, 1], "largest_force_eV_per_angstrom": 0.044, "relaxation_settled": true, "thickest_mixed_layer_angstrom": 0.0, "contact_atoms": 62, "contact_atoms_over_3.6_angstrom_from_the_semiconductors": 54, "structure_from_the_learned_potential": {"lattice_angstrom": [[8.027, 0.0, 0.0], [0.0, 8.027, 0.0], [-0.693, 3.967, 40.902]], "species": ["Ga", "Ga", "Ga", "Ga", "Ga", "Ga", "Ga", "Ga", "Ga", "Ga", "Ga", "Ga", "Ga", "Ge", "Ge", "Ge", "Ge", "Ge", "Ge", "Ge", "Ge", "Ge", "Ge", "Ge", "Ge", "Ge", "Ge", "Ge", "Ge", "Ge", "Ge", "Ge", "Ge", "Ge", "Ge", "Ge", "Ge", "Ge", "Ge", "Ge", "Ge", "Ge", "Ge", "Ge", "Ge", "Ge", "Ge", "Ge", "Ge", "Ge", "Ge", "Ge", "Ge", "Ge", "Ge", "Ge", "Ge", "Ge", "Ge", "Ge", "Ge", "Ge", "Ge", "Ge", "Ge", "Ge", "Ge", "Ge", "Ge", "Ge", "Ge", "Ge", "Ge", "Ge", "Ge", "Ge", "Ge", "Ge", "Ge", "Ge", "Ge", "Ge", "Ge", "Ge", "Ge", "Ga", "Ga", "Ga", "Ga", "Ga", "Ga", "Ga", "Ga", "Ga", "Ga", "Ga", "Ga", "Ga", "Cu", "Cu", "Cu", "Cu", "Cu", "Cu", "Cu", "Cu", "Cu", "Ga", "Ga", "Ga", "Ga", "Ga", "Ga", "Ga", "Ga", "Ga", "Ga", "Ga", "Ga", "Ga", "Ga", "Ga", "Ga", "Ga", "Ga", "Cu", "Cu", "Cu", "Cu", "Cu", "Cu", "Cu", "Cu", "Cu"], "cartesian_positions_angstrom": [[3.324, 6.703, -14.984], [3.331, 1.3, -14.988], [0.697, 1.301, -14.987], [0.692, 6.703, -14.98], [3.313, 4.003, -14.924], [0.706, 4.005, -14.926], [6.029, 1.284, -14.929], [6.022, 6.713, -14.93], [6.026, 4.003, -14.853], [7.738, 8.041, -12.902], [4.319, 8.035, -12.906], [4.45, 4.017, -12.7], [7.6, 4.017, -12.697], [4.12, 6.051, -11.412], [7.94, 6.053, -11.412], [4.12, 1.988, -11.406], [7.943, 1.992, -11.403], [2.016, 6.042, -10.072], [2.017, 1.999, -10.066], [6.029, 6.072, -9.874], [6.03, 1.972, -9.87], [2.014, 4.022, -8.615], [2.014, 8.032, -8.586], [6.027, 4.022, -8.507], [6.028, 8.034, -8.431], [0.03, 4.018, -7.126], [3.996, 4.018, -7.125], [0.04, 0.004, -7.091], [3.986, 8.03, -7.092], [4.002, 6.016, -5.681], [4.002, 2.018, -5.682], [0.013, 6.016, -5.681], [0.013, 2.018, -5.682], [6.02, 2.007, -4.257], [6.02, 6.02, -4.257], [2.007, 2.007, -4.257], [2.007, 6.02, -4.257], [6.02, 4.013, -2.838], [6.02, 8.027, -2.838], [2.007, 4.013, -2.838], [2.007, 8.027, -2.838], [0.0, 0.0, -1.419], [0.0, 4.013, -1.419], [4.013, 0.0, -1.419], [4.013, 4.013, -1.419], [0.0, 2.007, 0.0], [0.0, 6.02, 0.0], [4.013, 2.007, 0.0], [4.013, 6.02, 0.0], [2.007, 6.02, 1.419], [2.007, 2.007, 1.419], [6.02, 6.02, 1.419], [6.02, 2.007, 1.419], [2.007, 8.027, 2.838], [2.007, 4.013, 2.838], [6.02, 8.027, 2.838], [6.02, 4.013, 2.838], [4.013, 4.013, 4.257], [4.013, 0.0, 4.257], [8.027, 4.013, 4.257], [8.027, 0.0, 4.257], [4.01, 6.023, 5.672], [4.009, 2.003, 5.67], [8.023, 6.021, 5.693], [8.023, 2.004, 5.691], [5.998, 1.995, 7.105], [2.018, 1.995, 7.106], [5.998, 6.025, 7.11], [2.018, 6.025, 7.11], [5.972, 4.007, 8.516], [2.039, 4.007, 8.518], [5.984, 8.025, 8.552], [2.026, 8.025, 8.553], [8.017, 4.005, 9.85], [8.017, 8.025, 9.93], [4.005, 4.003, 10.02], [4.004, 8.024, 10.049], [8.016, 5.97, 11.287], [8.015, 2.046, 11.3], [4.005, 5.998, 11.496], [4.004, 2.015, 11.513], [1.898, 5.984, 12.818], [6.109, 5.985, 12.823], [1.893, 2.018, 12.842], [6.111, 2.02, 12.846], [1.542, 8.005, 14.119], [6.46, 8.007, 14.123], [6.314, 4.015, 14.33], [1.678, 4.012, 14.325], [8.007, 7.972, 16.285], [2.68, 2.644, 16.397], [5.298, 7.976, 16.343], [5.314, 2.644, 16.404], [8.005, 5.247, 16.357], [2.689, 7.974, 16.343], [8.005, 2.651, 16.365], [2.676, 5.263, 16.416], [5.31, 5.264, 16.418], [6.668, 1.265, 18.141], [6.669, 6.645, 18.131], [6.68, 3.956, 18.247], [3.993, 1.255, 18.179], [3.993, 6.656, 18.17], [3.993, 3.955, 18.245], [1.314, 1.266, 18.132], [1.311, 6.645, 18.125], [1.3, 3.956, 18.238], [8.006, 2.588, 19.909], [8.006, 7.964, 19.895], [8.006, 5.318, 19.912], [5.332, 2.598, 19.912], [5.341, 7.964, 19.909], [5.332, 5.309, 19.914], [2.647, 2.599, 19.904], [2.64, 7.965, 19.901], [2.647, 5.309, 19.906], [8.002, 2.6, 22.413], [7.996, 7.966, 22.413], [8.002, 5.307, 22.415], [5.331, 2.59, 22.418], [5.332, 7.966, 22.428], [5.331, 5.316, 22.418], [2.662, 2.6, 22.416], [2.673, 7.966, 22.418], [2.663, 5.307, 22.417], [6.666, 1.265, 24.187], [6.666, 6.647, 24.189], [6.655, 3.956, 24.086], [3.998, 1.265, 24.19], [3.999, 6.647, 24.194], [4.008, 3.956, 24.087], [1.316, 1.255, 24.141], [1.318, 6.656, 24.144], [1.316, 3.956, 24.079]]}, "structure_relaxed_in_r2scan": {"lattice_angstrom": [[8.027, 0.0, 0.0], [0.0, 8.027, 0.0], [-0.68, 3.959, 40.932]], "species": ["Ga", "Ga", "Ga", "Ga", "Ga", "Ga", "Ga", "Ga", "Ga", "Ga", "Ga", "Ga", "Ga", "Ge", "Ge", "Ge", "Ge", "Ge", "Ge", "Ge", "Ge", "Ge", "Ge", "Ge", "Ge", "Ge", "Ge", "Ge", "Ge", "Ge", "Ge", "Ge", "Ge", "Ge", "Ge", "Ge", "Ge", "Ge", "Ge", "Ge", "Ge", "Ge", "Ge", "Ge", "Ge", "Ge", "Ge", "Ge", "Ge", "Ge", "Ge", "Ge", "Ge", "Ge", "Ge", "Ge", "Ge", "Ge", "Ge", "Ge", "Ge", "Ge", "Ge", "Ge", "Ge", "Ge", "Ge", "Ge", "Ge", "Ge", "Ge", "Ge", "Ge", "Ge", "Ge", "Ge", "Ge", "Ge", "Ge", "Ge", "Ge", "Ge", "Ge", "Ge", "Ge", "Ga", "Ga", "Ga", "Ga", "Ga", "Ga", "Ga", "Ga", "Ga", "Ga", "Ga", "Ga", "Ga", "Cu", "Cu", "Cu", "Cu", "Cu", "Cu", "Cu", "Cu", "Cu", "Ga", "Ga", "Ga", "Ga", "Ga", "Ga", "Ga", "Ga", "Ga", "Ga", "Ga", "Ga", "Ga", "Ga", "Ga", "Ga", "Ga", "Ga", "Cu", "Cu", "Cu", "Cu", "Cu", "Cu", "Cu", "Cu", "Cu"], "cartesian_positions_angstrom": [[3.305, 6.708, -14.986], [3.306, 1.307, -14.986], [0.697, 1.306, -15.0], [0.694, 6.71, -15.0], [3.282, 4.007, -14.942], [0.717, 4.006, -14.959], [6.025, 1.296, -14.957], [6.025, 6.719, -14.958], [6.02, 4.007, -14.817], [7.739, 8.026, -12.898], [4.31, 8.026, -12.896], [4.327, 4.012, -12.698], [7.726, 4.012, -12.702], [4.112, 6.043, -11.404], [7.948, 6.043, -11.405], [4.11, 1.981, -11.403], [7.948, 1.98, -11.403], [2.016, 6.042, -10.069], [2.015, 1.985, -10.068], [6.029, 6.054, -9.884], [6.028, 1.974, -9.883], [2.012, 4.013, -8.623], [2.013, 8.026, -8.588], [6.027, 4.013, -8.513], [6.026, 8.027, -8.451], [0.029, 4.014, -7.13], [3.995, 4.014, -7.132], [0.035, 0.001, -7.102], [3.989, 8.028, -7.102], [4.002, 6.014, -5.688], [4.002, 2.013, -5.688], [0.014, 6.014, -5.688], [0.014, 2.013, -5.688], [6.02, 2.007, -4.257], [6.02, 6.02, -4.257], [2.007, 2.007, -4.257], [2.007, 6.02, -4.257], [6.02, 4.013, -2.838], [6.02, 8.027, -2.838], [2.007, 4.013, -2.838], [2.007, 8.027, -2.838], [0.0, 0.0, -1.419], [0.0, 4.013, -1.419], [4.013, 0.0, -1.419], [4.013, 4.013, -1.419], [0.0, 2.007, 0.0], [0.0, 6.02, 0.0], [4.013, 2.007, 0.0], [4.013, 6.02, 0.0], [2.007, 6.02, 1.419], [2.007, 2.007, 1.419], [6.02, 6.02, 1.419], [6.02, 2.007, 1.419], [2.007, 8.027, 2.838], [2.007, 4.013, 2.838], [6.02, 8.027, 2.838], [6.02, 4.013, 2.838], [4.013, 4.013, 4.257], [4.013, 0.0, 4.257], [8.027, 4.013, 4.257], [8.027, 0.0, 4.257], [4.008, 6.022, 5.674], [4.008, 2.002, 5.671], [8.022, 6.021, 5.698], [8.022, 2.004, 5.695], [5.995, 1.996, 7.111], [2.02, 1.996, 7.112], [5.995, 6.023, 7.116], [2.019, 6.023, 7.117], [5.977, 4.005, 8.525], [2.032, 4.005, 8.525], [5.984, 8.025, 8.555], [2.025, 8.025, 8.557], [8.017, 4.002, 9.866], [8.016, 8.022, 9.932], [4.002, 4.003, 10.014], [4.004, 8.023, 10.05], [8.014, 5.976, 11.291], [8.014, 2.031, 11.305], [4.002, 5.99, 11.486], [4.001, 2.021, 11.499], [1.903, 5.981, 12.81], [6.097, 5.979, 12.812], [1.901, 2.015, 12.83], [6.097, 2.017, 12.83], [1.677, 8.002, 14.112], [6.317, 8.002, 14.114], [6.311, 4.004, 14.314], [1.695, 4.005, 14.306], [8.008, 7.974, 16.23], [2.692, 2.644, 16.394], [5.284, 7.972, 16.364], [5.307, 2.646, 16.406], [8.003, 5.254, 16.362], [2.719, 7.971, 16.353], [8.002, 2.651, 16.382], [2.696, 5.269, 16.399], [5.302, 5.267, 16.409], [6.668, 1.25, 18.136], [6.671, 6.653, 18.125], [6.678, 3.959, 18.234], [3.998, 1.249, 18.222], [3.998, 6.656, 18.221], [3.995, 3.956, 18.251], [1.323, 1.254, 18.108], [1.321, 6.65, 18.1], [1.314, 3.958, 18.217], [8.014, 2.6, 19.878], [8.011, 7.964, 19.882], [8.014, 5.308, 19.884], [5.348, 2.612, 19.914], [5.358, 7.965, 19.912], [5.348, 5.294, 19.918], [2.638, 2.609, 19.895], [2.633, 7.966, 19.904], [2.638, 5.298, 19.9], [7.996, 2.612, 22.423], [7.987, 7.967, 22.427], [7.997, 5.294, 22.427], [5.33, 2.6, 22.459], [5.333, 7.967, 22.457], [5.33, 5.306, 22.46], [2.68, 2.609, 22.441], [2.685, 7.967, 22.434], [2.679, 5.297, 22.443], [6.675, 1.252, 24.208], [6.675, 6.655, 24.208], [6.665, 3.954, 24.108], [3.997, 1.256, 24.236], [3.997, 6.652, 24.236], [4.004, 3.954, 24.125], [1.322, 1.251, 24.118], [1.322, 6.658, 24.116], [1.324, 3.953, 24.089]]}}], "notes_on_the_results": {"notes": ["at hole barriers under 0.02 eV the Fermi level is inside r²SCAN's own valence band, whose holes may hold the barrier up", "the search could add or remove atoms at the chemical potentials given, as if from a reservoir, and the interface energy includes what that gained; had the two crystals been their only source, with pure elements left over, the same cells would give 0.80 J/m², or less if those elements reacted in turn"]}, "run_times": ["structure search with the learned potential PET-MAD, 4 runs (129 to 152 atoms): 566 to 764 s each on 16 vCPUs (AMD EPYC, Intel Xeon).", "r²SCAN relaxation in our DFT code, 4 runs (129 to 152 atoms): 139 to 172 s each on 16 vCPUs (AMD EPYC).", "r²SCAN single point in our DFT code (129 atoms): 1,383 s on 16 vCPUs (AMD EPYC).", "r²SCAN single point in our DFT code, 2 runs (132 to 134 atoms): 326 to 333 s each on 16 vCPUs (AMD EPYC).", "r²SCAN single point in our DFT code (152 atoms): 143 s on 60 vCPUs (AMD EPYC)."]}